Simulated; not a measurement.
{"formula": "Ti10Sn3Sb3", "space_group": "P-62m", "property": "electric field gradients and quadrupole couplings", "method": {"name": "r²SCAN", "program": "dft", "known_error": "In our tests on 74 crystals, none a known magnet or with a U, 83 quadrupole couplings lay typically 10% from the measured ones, but small ones can be far off, and in four salts with nearly degenerate d orbitals Fe's Mössbauer splittings were mostly 1.6 to 3 times too large."}, "notes": ["The gradients are for atoms at rest. Vzz is the tensor's principal value of largest size. A coupling is the size of eQVzz/h, for the isotope's tabulated quadrupole moment Q (Stone, IAEA, INDC(NDS)-0833, 2021). A site's number counts its element's sites in the structure's order.", "Spin–orbit coupling is left out, which can move the gradients at and beside Sn and Sb. In our tests it moved some heavy elements' by next to nothing, and Bi's in Bi₂Se₃ by over half.", "The gradients are those of the magnetic state, whose order, uneven filling of the orbitals or slight distortion can give a site a gradient or an asymmetry that the structure's symmetry forbids. Where it makes a site's atoms differ, the largest is given. An NQR line leaves out the hyperfine field of that order, which would split it.", "The remaining notes are on the crystal's structure and ground state.", "r²SCAN can give a metal moments that are too large, or that the real one lacks, and can choose the wrong order."], "caution": "Some of these results are doubtful; see the notes after them.", "structure": {"cell": {"a": 8.043, "c": 5.4}, "sites": [["Ti", "3f", 0.2577, 0, 0], ["Ti", "3g", 0.7787, 0, 0.5], ["Ti", "4h", "1/3", "2/3", 0.2475], ["Sn", "3f", 0.6169, 0, 0], ["Sb", "3g", 0.3976, 0, 0.5]], "relaxed_in": "r²SCAN", "starting_structure": "a calculated one, made by putting other elements into a structure from the Materials Project or the Crystallography Open Database and relaxing it with the learned potential PET-OMat"}, "values": {"sites": {"Ti1": {"Vzz_1e21_V_per_m2": -2.37, "asymmetry": 0.12, "isotope": "49Ti", "quadrupole_coupling_size_MHz": 14.2, "highest_NQR_line_MHz": 3.03}, "Ti2": {"Vzz_1e21_V_per_m2": -1.11, "asymmetry": 0.97, "isotope": "49Ti", "quadrupole_coupling_size_MHz": 6.64, "highest_NQR_line_MHz": 1.28}, "Ti3": {"Vzz_1e21_V_per_m2": -3.14, "asymmetry": 0.0, "isotope": "49Ti", "quadrupole_coupling_size_MHz": 18.8, "highest_NQR_line_MHz": 4.02}, "Sn": {"Vzz_1e21_V_per_m2": 14.3, "asymmetry": 0.69}, "Sb": {"Vzz_1e21_V_per_m2": -12.7, "asymmetry": 0.48, "Vzz_axis": "at right angles to c", "isotope": "121Sb", "quadrupole_coupling_size_MHz": 167, "highest_NQR_line_MHz": 48.1}}}, "ground_state": {"method": "r²SCAN", "program": "dft", "energy_above_hull_meV_per_atom": 18, "magnetic_order": "ferromagnetic"}, "notes_on_the_results": {"notes": ["By Löwdin's projections, Sb's p orbital along the axis of Vzz holds 1.33 electrons, and the two across it 1.24 each on average. These counts move charge from anions to cations, so they compare only between sites with like neighbours, and to about 0.03 electron. In our tests an imbalance of under 0.2 electron followed the gradient poorly.", "At Ti1, Ti2, Ti3 and Sn, a coarser mesh of k-points may change the gradient by up to a quarter, or by 0.04 × 10²¹ V/m² where it is small.", "Where the asymmetry is near 1, Vzz's sign and axis say little."]}, "run_times": {"this_property": ["r²SCAN single point with electric field gradients, 2 runs (16 atoms, spin-polarised): 53 s (324 k-points) and 94 s (768 k-points) on 16 vCPUs (AMD EPYC).", "r²SCAN single point (16 atoms, 324 k-points, spin-polarised): 62 s on 16 vCPUs (AMD EPYC).", "Together these used 56 vCPU-minutes."]}}